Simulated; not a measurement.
{"formula": "Cu3Al", "space_group": "Pm-3m", "property": "surface energy and work function", "of": {"face": "(1 1 0)", "termination": "half a plane of CuAl, with 2 Cu at 1.29 Å beneath it as cut"}, "method": {"name": "r²SCAN on a slab", "program": "dft", "known_error": "In our r²SCAN tests, work functions were 0.2 eV too low on average and up to 0.7 (37 faces of 16 crystals), and five elements' mean surface energies within 21% of measurement; compounds' are untested."}, "notes": ["The surface stress is rough: in our test on one face of a metal, it went from 0.8 to 1.9 N/m with the mesh and the thickness.", "The cut leaves half of one plane on each side, and a face that ends in a whole plane can have very different values.", "The cut breaks 32.0 Cu–Al (2.57 Å) and 32.0 Cu–Cu (2.57 Å) bonds per nm², for the two new faces together.", "The slab is bare and stoichiometric. A learned potential (PET-OMat) chose its cut and starting positions, from which r²SCAN relaxed it. A reconstruction may have been missed, and no other thickness was tried."], "values": {"surface_energy_J_per_m2": 1.82, "work_function_eV": 4.59, "tensile_surface_stress_averaged_over_directions_N_per_m": 1.8, "outer_atoms_move_out_from_slab_middle_A": {"Al": -0.12, "Cu": -0.15}}, "structure": {"cell": {"a": 3.642}, "sites": [["Cu", "3c", 0, 0.5, 0.5], ["Al", "1a", 0, 0, 0]], "relaxed_in": "r²SCAN", "starting_structure": "an ordered model of a disordered alloy, made by putting other elements into a structure from the Materials Project or the Crystallography Open Database and relaxing it with the learned potential PET-OMat", "slab": {"atoms": 48, "thickness_A": 15.4, "surface_cell": {"a": 5.15, "b": 7.28, "gamma": 90.0}}}, "ground_state": {"method": "r²SCAN", "program": "dft", "energy_above_hull_meV_per_atom": 11, "magnetic_order": "none"}, "notes_on_the_results": {"notes": ["Another cut of this face gives 1.81 J/m², as the mean of its two sides.", "Another cut of this face gives 1.73 J/m².", "The remaining notes are on the crystal's structure and ground state.", "The crystal lies 11 meV per atom above another structure of this formula, one from the Materials Project in space group Pmmn."]}, "run_times": {"this_property": ["The learned potential PET-OMat, first guess at the structure, which DFT may not use (4 atoms): 5 s on 4 vCPUs (AMD EPYC).", "The learned potential PET-OMat, screening and relaxations of candidate slabs, 3 runs (at most 112 atoms): from 25 s (1 face) to 79 s (8 faces) on 16 vCPUs, summing to 2.4 min.", "r²SCAN relaxation in a fixed cell, 2 runs (cell with vacuum): 14 s (16 atoms, 100 k-points, 4 steps) and 26 s (28 atoms, 49 k-points, 5 steps) on 4 vCPUs.", "r²SCAN relaxation in a fixed cell, 3 runs (cell with vacuum): from 38 s (24 atoms, 70 k-points, 4 steps) to 65 s (48 atoms, 35 k-points, 5 steps) on 16 vCPUs (AMD EPYC), summing to 2.4 min.", "r²SCAN single point, 6 runs: from 12 s (4 atoms, 4,050 k-points) to 37 s (8 atoms, 2,288 k-points) on 4 vCPUs, summing to 2.5 min.", "r²SCAN single point, 3 runs (cell with vacuum): from 35 s (24 atoms, 165 k-points) to 79 s (48 atoms, 88 k-points) on 16 vCPUs, summing to 3.2 min.", "Together these used 2.3 vCPU-hours.", "These runs were for 5 cuts of its faces together."]}}